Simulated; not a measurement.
{"title": "Pd dissolved in OsAl", "series": ["Guests in OsAl, on the Al site", "Guests in OsAl, on the Os site", "Pd in intermetallic compounds, on a host atom's site"], "method": "Plane-wave PAW DFT in our DFT code, in a neutral periodic cell of the ideal crystal, of fixed size, at 0 K, with no zero-point energy or spin–orbit coupling. The learned potential PET-MAD-S 1.6 proposed starting structures, and gives none of the values. r²SCAN relaxed them with quicker settings: a 2×2×2 k-mesh, a smearing of 0.2 eV, coarser grids, larger cores for a host's late metals, and plane waves that fade out around 390 eV. r²SCAN's energies are single points at those structures, on a 5×5×5 mesh (interpolated from a coarser one) with that cutoff at 570 eV and a search for lower electronic and magnetic states, and are extrapolated from a smearing of 0.1 eV to none. PBEsol, RPBE and optB86b-vdW gave single points on the coarse mesh, with spin only where r²SCAN has moments and with those structures stretched to each one's own lattice, and take r²SCAN's correction for the mesh.", "definitions": "A solution energy is that of putting one guest atom in the crystal, and is positive where that costs energy. The guest comes from face-centred cubic Pd. A removed host atom goes to a reservoir at either of two limits. Each is where the host meets that pure element (hexagonal close-packed Os; face-centred cubic Al) or, if that comes first, where the other element's vacancies cost nothing. Each method has its own limits, which are named as in r²SCAN. These are outer bounds, which ignore antisites, the host's other compounds and any that the guest would form. A relaxation volume is by how much the defect would swell a free crystal, from the cell's pressure. The strain energy is roughly what that swelling would take off the solution energy, and hasn't been taken off. A route's highest saddle includes the making of any vacancy, and so is its activation energy in equilibrium, along its easiest direction. Routes and sites that aren't listed aren't compared, and may be lower.", "known_errors": "These solution energies haven't been checked against measurements. In compounds, activation energies were on average 51% off the measured ones, and 9 of 10 were too high. That misses our mark for the values. In tests, a final mesh 1.6 times as dense moved 9 solution energies by 0.03 eV on average (0.9% of their size, and 0.06 eV at most). Cells of twice the size moved 15 solution energies by 0.05 eV on average (1.4% of their size, and 0.19 eV at most). VASP in our DFT code's place moved 9 solution energies by 0.01 eV on average (0.3% of their size, and 0.03 eV at most).", "doubts": ["Some of these results are doubtful; see the notes after them."], "host": {"name": "OsAl", "structure": "CsCl type", "space_group": "Pm-3m (221)", "r²SCAN lattice constants, Å": [2.998, 2.998, 2.998], "r²SCAN bulk modulus, GPa": 253, "supercell": "108 sites, at least 12.72 Å from their images", "formation energy, eV per atom": {"r²SCAN": -0.44, "PBEsol": -0.35, "RPBE": -0.36, "optB86b-vdW": -0.37}, "r²SCAN mean Bader charges, e": {"Os": -2.29, "Al": 2.29}, "r²SCAN chemical potentials, in eV from the pure elements'": {"Os-rich": {"Os": 0.0, "Al": -0.89}, "Al-rich": {"Os": -0.89, "Al": 0.0}}}, "sites": {"on the Os site": {"solution energy, eV": {"against pure Os": {"r²SCAN": -1.17, "PBEsol": -1.26, "RPBE": -1.11, "optB86b-vdW": -1.16}, "Os-rich": {"r²SCAN": -1.17, "PBEsol": -1.26, "RPBE": -1.11, "optB86b-vdW": -1.16}, "Al-rich": {"r²SCAN": -2.05, "PBEsol": -1.96, "RPBE": -1.84, "optB86b-vdW": -1.9}}, "agreement": "r²SCAN, PBEsol, RPBE and optB86b-vdW put its value against pure Os from -1.26 to -1.11 eV, a spread of 13% of r²SCAN's value.", "in r²SCAN": {"guest's nearest atoms' distances, Å": {"Al": [2.63, 2.63, 2.63, 2.63, 2.63, 2.63, 2.63, 2.63], "Os": [3.0, 3.0, 3.0, 3.0, 3.0, 3.0]}, "guest's Bader charge, e": -1.41, "guest's Bader volume, Å³": 19.3, "guest's moment, μB": 0.0, "relaxation volume, Å³": 0.9, "those distances in the perfect crystal, Å": {"Al": [2.6, 2.6, 2.6, 2.6, 2.6, 2.6, 2.6, 2.6], "Os": [3.0, 3.0, 3.0, 3.0, 3.0, 3.0]}, "guest's distance from the site, Å": 0.0, "largest move of a host atom, Å": 0.04, "strain energy of the fixed cell, eV": 0.0, "atoms around the guest (x y z from it, Å)": "Al 1.52 1.52 -1.52; Al 1.52 1.52 1.52; Al 1.52 -1.52 1.52; Al -1.52 1.52 1.52; Al -1.52 1.52 -1.52; Al -1.52 -1.52 1.52; Al 1.52 -1.52 -1.52; Al -1.52 -1.52 -1.52; Os 0.00 0.00 -3.00; Os 0.00 0.00 3.00; Os 0.00 3.00 0.00; Os -3.00 0.00 0.00; Os 3.00 0.00 0.00; Os 0.00 -3.00 0.00"}}, "on the Al site": {"solution energy, eV": {"against pure Al": {"r²SCAN": 2.27, "PBEsol": 1.96, "RPBE": 2.04, "optB86b-vdW": 2.02}, "Os-rich": {"r²SCAN": 1.38, "PBEsol": 1.25, "RPBE": 1.31, "optB86b-vdW": 1.28}, "Al-rich": {"r²SCAN": 2.27, "PBEsol": 1.96, "RPBE": 2.04, "optB86b-vdW": 2.02}}, "agreement": "r²SCAN, PBEsol, RPBE and optB86b-vdW put its value against pure Al from 1.96 to 2.27 eV, a spread of 14% of r²SCAN's value.", "in r²SCAN": {"guest's nearest atoms' distances, Å": {"Os": [2.61, 2.61, 2.61, 2.61, 2.61, 2.61, 2.61, 2.62], "Al": [2.99, 2.99, 3.01, 3.01, 3.01, 3.01]}, "guest's Bader charge, e": -0.19, "guest's Bader volume, Å³": 13.2, "guest's moment, μB": 0.0, "relaxation volume, Å³": 2.4, "those distances in the perfect crystal, Å": {"Os": [2.6, 2.6, 2.6, 2.6, 2.6, 2.6, 2.6, 2.6], "Al": [3.0, 3.0, 3.0, 3.0, 3.0, 3.0]}, "guest's distance from the site, Å": 0.0, "largest move of a host atom, Å": 0.02, "strain energy of the fixed cell, eV": 0.0, "atoms around the guest (x y z from it, Å)": "Os 1.51 1.51 -1.51; Os -1.51 1.51 1.51; Os 1.51 -1.51 -1.50; Os -1.51 1.51 -1.51; Os 1.51 -1.51 1.51; Os -1.51 -1.51 -1.51; Os 1.51 1.51 1.51; Os -1.51 -1.51 1.51; Al 0.00 0.00 -2.99; Al 0.00 0.00 2.99; Al 3.01 0.00 0.00; Al 0.00 3.01 0.00; Al 0.00 -3.01 0.00; Al -3.01 0.00 0.00"}}}, "compared": {"Os-rich": {"lowest of these sites": {"r²SCAN": "Os site", "PBEsol": "Os site", "RPBE": "Os site", "optB86b-vdW": "Os site"}, "each route's highest saddle over the guest on its lowest site, eV": {"by Os vacancies": {"r²SCAN": 4.3, "PBEsol": 4.33, "RPBE": 3.92, "optB86b-vdW": 4.12}, "by Al vacancies": {"r²SCAN": 8.45, "PBEsol": 8.48, "RPBE": 7.77, "optB86b-vdW": 8.08}}, "lowest of these routes": {"r²SCAN": "by Os vacancies", "PBEsol": "by Os vacancies", "RPBE": "by Os vacancies", "optB86b-vdW": "by Os vacancies"}}, "Al-rich": {"lowest of these sites": {"r²SCAN": "Os site", "PBEsol": "Os site", "RPBE": "Os site", "optB86b-vdW": "Os site"}, "each route's highest saddle over the guest on its lowest site, eV": {"by Os vacancies": {"r²SCAN": 3.42, "PBEsol": 3.62, "RPBE": 3.2, "optB86b-vdW": 3.38}, "by Al vacancies": {"r²SCAN": 11.11, "PBEsol": 10.6, "RPBE": 9.94, "optB86b-vdW": 10.29}}, "lowest of these routes": {"r²SCAN": "by Os vacancies", "PBEsol": "by Os vacancies", "RPBE": "by Os vacancies", "optB86b-vdW": "by Os vacancies"}}}, "notes_on_the_results": {"doubts": ["The route by Os vacancies has doubts, which its own record lists.", "The route by Al vacancies has doubts, which its own record lists."]}, "run_times": ["r²SCAN relaxation of the perfect supercell, in our DFT code (108 atoms): 31 s on 16 vCPUs (AMD EPYC).", "r²SCAN single points at the full cutoff, on the fine mesh with a search for lower electronic states, and on the coarse mesh, in our DFT code, 3 runs (108 atoms): 37 to 41 s each on one H100.", "single points in PBEsol, RPBE, optB86b-vdW, in our DFT code, 3 runs (108 atoms): 14 to 19 s each on one H100.", "relaxations of a reference crystal or molecule in each functional, in our DFT code, 8 runs (1 to 2 atoms): 6 to 20 s each on 8 vCPUs (AMD EPYC, Intel Xeon 6975P-C).", "a search for single sites' forms with the learned potential PET-MAD-S 1.6, which only proposes structures, 2 runs (108 atoms): 50 to 51 s each on 4 vCPUs (AMD EPYC).", "r²SCAN relaxations of one site, in our DFT code, 2 runs (108 atoms): 68 to 100 s each on 8 vCPUs (Intel Xeon 6975P-C, Intel Xeon Platinum 8488C)."]}